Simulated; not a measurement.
{"material": "amorphous Nb₅₅Ga₄₅ oxide", "family": "optical oxide films and glasses", "design": {"base": "Nb", "second": "Ga", "second_percent": 45, "third": null, "third_percent": 0, "fourth": null, "fourth_percent": 0}, "nominal_atomic_percent": {"Ga": 14.75, "Nb": 18.03, "O": 67.21}, "method": "One cell of this glass, which learned potentials quenched from the melt and DFT then relaxed. One cell's values scatter about the glass's. Springs kept the hot anions from pairing. So fast a quench leaves more disorder than a real glass has, and the composition may really crystallise or unmix. VASP then calculated the cells in r²SCAN+rVV10 at one k-point, without spin. A cell counts as relaxed if no force is over 0.15 eV/Å. A learned potential proposes how the ions follow a strain or a field, and directions in which it slides are pinned. That can leave one cell's modulus a fifth too high. The moduli are Voigt's averages, an upper bound. Neighbours are counted within 1.32 times the cation's usual distance to its three nearest anions, and their means are over the cations. The mean bond length averages each kind of bond's median. The formation energy is from the elements' crystals and molecules, whose runs had their own cutoff and k-meshes, with no correction. The electrons' responses are plain r²SCAN's. The spectrum is of independent electrons on a finer mesh, with the empty bands raised by HSE06's shift. Tauc's line is fitted where α is 30,000 to 200,000 per cm, and no gap is given where it ends well below the cells' lowest transitions. The index is at 633 nm, from ε∞ in a finite field, with that spectrum's dispersion.", "check_against_measurements": {"summary": "Against measurements on dense films and bulk glasses of oxides and oxynitrides, this method's mean error, and its root-mean-square error in a change, were: density 1% low and 5% (45 cases); Young's modulus 18% low and 21% (29 cases); index 1% high and 3% (34 cases); dielectric constant κ 3% low and 37% (76 cases); Tauc gap 13% low and 23% (31 cases, and 1 with no value). Over amorphous materials of all sorts, they were 1% high and 2% for 50 bond lengths, and 1% high and 13% for 53 coordination numbers. No formation energy or thermal conductivity was compared.", "properties": {"density": {"bar": "met", "least_change_taken_as_resolved": "12%"}, "Young's modulus": {"bar": "missed, with an error in a change of 21% (23% among films), against a bar of 11% and 64% for predicting no change", "least_change_taken_as_resolved": "26%"}, "refractive index": {"bar": "missed, with an error in a change of 4.1% among films, against a bar of 3.5% and 19% for predicting no change", "least_change_taken_as_resolved": "7%"}, "dielectric constant κ": {"bar": "missed, with an error in a change of 37% (45% among films), against a bar of 15% and 90% for predicting no change", "least_change_taken_as_resolved": "57%"}, "Tauc gap": {"bar": "missed, with an error in a change of 23%, against a bar of 9% and 39% for predicting no change", "least_change_taken_as_resolved": "26%"}, "mean bond length": {"bar": "missed, with an error in a change of 2.7% among films, against a bar of 2% and 22% for predicting no change", "least_change_taken_as_resolved": "4%"}, "mean coordination number": {"bar": "missed, with an error in a change of 13% (15% among films), against a bar of 10% and 69% for predicting no change", "least_change_taken_as_resolved": "17%"}}}, "atoms_in_the_cell": {"Ga": 15, "Nb": 17, "O": 65}, "density_g_per_cm3": 4.425, "youngs_modulus_gpa": 70.387, "mean_coordination": 5.031, "mean_bond_length_angstrom": 1.922, "formation_energy_ev_per_atom": -2.496, "static_dielectric_constant": 14.378, "refractive_index": 1.998, "tauc_gap_ev": 4.366, "bulk_modulus_gpa": 53.227, "shear_modulus_gpa": 27.504, "electronic_dielectric_constant": 3.824, "hse06_gap_between_levels_at_gamma_ev": 4.108, "failures": [], "structure_from_the_learned_potential": {"cubic_cell_side_angstrom": 11.145, "positions_angstrom": {"Ga": [[6.291, 7.079, 1.569], [3.19, 10.508, 7.961], [5.032, 3.599, 5.355], [11.052, 4.164, 3.264], [8.965, 5.451, 8.248], [9.995, 6.154, 5.243], [8.127, 3.66, 4.196], [10.99, 10.575, 7.812], [6.2, 4.173, 0.837], [1.322, 10.172, 4.17], [4.316, 6.759, 6.926], [7.33, 1.743, 6.907], [10.618, 10.839, 11.009], [6.828, 5.785, 6.321], [9.7, 9.044, 5.544]], "Nb": [[3.266, 5.272, 2.311], [10.094, 2.429, 8.703], [9.345, 5.597, 0.606], [9.974, 1.202, 4.988], [6.415, 0.845, 10.86], [4.181, 1.641, 2.084], [10.36, 8.456, 2.136], [3.968, 0.187, 5.058], [2.823, 10.905, 11.042], [2.686, 2.335, 8.03], [7.293, 10.197, 3.304], [5.599, 3.88, 8.686], [6.458, 9.431, 6.434], [5.425, 8.595, 9.55], [3.988, 8.943, 2.794], [2.151, 5.023, 5.452], [9.376, 2.389, 1.112]], "O": [[5.809, 2.467, 1.335], [10.093, 2.985, 10.445], [3.423, 3.313, 2.223], [10.753, 10.506, 4.803], [4.15, 11.078, 2.986], [5.882, 8.496, 2.684], [2.527, 3.471, 6.413], [8.31, 2.087, 8.373], [5.394, 5.472, 1.891], [3.037, 9.383, 4.438], [2.937, 0.863, 9.358], [5.787, 2.693, 6.878], [7.856, 8.984, 5.232], [6.682, 4.533, 4.876], [9.382, 6.023, 9.951], [7.088, 11.101, 6.854], [5.822, 7.34, 6.011], [10.498, 0.929, 1.253], [7.191, 4.957, 8.042], [6.723, 8.639, 8.151], [4.704, 1.924, 4.353], [2.478, 1.057, 1.22], [3.854, 4.737, 4.454], [10.68, 6.693, 1.56], [2.191, 0.576, 4.62], [8.703, 6.295, 6.552], [2.648, 6.608, 6.262], [10.479, 4.081, 1.514], [0.319, 5.204, 5.725], [10.424, 1.093, 6.793], [10.972, 2.461, 4.084], [9.459, 4.928, 3.946], [3.679, 3.658, 8.875], [10.102, 4.107, 7.894], [5.74, 4.72, 10.302], [0.781, 9.329, 2.635], [9.99, 9.258, 0.523], [1.185, 10.234, 10.738], [10.387, 7.739, 4.444], [3.385, 9.385, 1.114], [5.93, 2.151, 9.533], [6.465, 10.403, 10.026], [4.981, 4.994, 6.964], [4.439, 7.317, 8.639], [4.479, 9.912, 6.67], [0.947, 2.427, 8.42], [3.551, 1.032, 6.843], [3.451, 7.176, 2.868], [8.177, 1.394, 0.04], [6.867, 11.031, 1.784], [5.848, 7.734, 11.081], [8.043, 4.155, 0.659], [8.477, 2.6, 2.755], [1.54, 10.183, 7.384], [8.671, 9.005, 2.786], [4.676, 0.534, 0.452], [8.48, 2.42, 5.558], [5.75, 10.278, 4.613], [8.46, 0.273, 4.135], [1.538, 4.98, 3.457], [2.547, 5.496, 0.779], [3.863, 9.744, 9.575], [8.057, 6.674, 1.371], [10.395, 0.35, 9.324], [9.899, 9.255, 7.289]]}}, "structure_relaxed_by_dft": {"cubic_cell_side_angstrom": 11.121, "positions_angstrom": {"Ga": [[6.558, 7.046, 1.585], [3.082, 10.391, 7.898], [5.036, 3.615, 5.534], [11.07, 4.265, 3.415], [8.954, 5.439, 8.25], [9.882, 6.172, 5.163], [8.066, 3.647, 4.192], [10.906, 10.55, 7.728], [6.242, 4.129, 0.932], [1.254, 10.262, 3.929], [4.222, 6.706, 7.024], [7.3, 1.687, 6.923], [10.632, 10.733, 10.978], [6.795, 5.792, 6.373], [9.551, 9.123, 5.349]], "Nb": [[3.396, 5.363, 2.335], [10.068, 2.426, 8.772], [9.519, 5.492, 0.606], [9.944, 1.261, 5.004], [6.478, 0.833, 10.915], [3.993, 1.654, 1.753], [10.238, 8.333, 1.998], [3.87, 0.303, 5.036], [2.818, 10.665, 10.951], [2.627, 2.304, 8.106], [7.253, 10.227, 3.284], [5.596, 3.877, 8.791], [6.297, 9.353, 6.36], [5.517, 8.546, 9.574], [4.184, 8.997, 2.898], [2.171, 4.964, 5.438], [9.442, 2.367, 1.196]], "O": [[5.809, 2.395, 1.271], [9.988, 3.149, 10.483], [3.546, 3.395, 2.169], [10.688, 10.563, 4.675], [4.133, 0.226, 2.919], [6.068, 8.47, 2.648], [2.437, 3.443, 6.479], [8.355, 1.87, 8.373], [5.563, 5.496, 1.995], [2.934, 9.479, 4.285], [2.749, 0.698, 9.271], [5.813, 2.707, 7.053], [7.679, 8.942, 5.1], [6.647, 4.521, 4.953], [9.432, 5.978, 9.943], [6.851, 11.07, 6.688], [5.703, 7.288, 6.03], [10.531, 0.871, 1.234], [7.157, 5.005, 8.096], [6.691, 8.643, 8.082], [4.771, 1.917, 4.738], [2.334, 1.007, 0.997], [3.859, 4.717, 4.537], [10.866, 6.607, 1.452], [2.111, 0.694, 4.491], [8.681, 6.304, 6.553], [2.55, 6.534, 6.331], [10.579, 4.008, 1.61], [0.251, 5.099, 5.387], [10.511, 1.15, 6.776], [10.945, 2.503, 4.102], [9.314, 4.967, 3.851], [3.685, 3.528, 8.997], [10.003, 4.027, 7.824], [5.764, 4.734, 10.393], [0.617, 9.309, 2.489], [9.873, 9.149, 0.392], [1.176, 9.967, 10.728], [10.243, 7.743, 4.322], [3.565, 9.402, 1.179], [6.063, 2.196, 9.591], [6.47, 10.35, 10.063], [4.909, 4.951, 7.045], [4.497, 7.227, 8.729], [4.362, 9.82, 6.601], [0.935, 2.558, 8.617], [3.36, 0.96, 6.846], [3.667, 7.239, 2.983], [8.233, 1.429, 0.073], [6.772, 11.055, 1.737], [6.092, 7.654, 11.037], [8.085, 4.223, 0.858], [8.485, 2.5, 2.808], [1.435, 9.938, 7.37], [8.715, 9.227, 2.74], [4.568, 0.63, 0.168], [8.449, 2.449, 5.603], [5.48, 10.085, 4.421], [8.324, 0.291, 4.267], [1.674, 5.007, 3.382], [2.798, 5.696, 0.774], [3.882, 9.639, 9.518], [8.388, 6.797, 1.477], [10.469, 0.362, 9.314], [9.661, 9.406, 7.109]]}}, "run_times": ["melt and quench on the learned potential PET-MAD-S 1.6 (with VASP's single points, to correct its pressure), 4 runs (98 atoms): 3,573 to 4,198 s each on 4 vCPUs (Intel Xeon).", "r²SCAN+rVV10 relaxation in VASP, 6 runs (97 to 98 atoms): 1,068 to 2,608 s each on 16 vCPUs (AMD EPYC, Intel Xeon).", "r²SCAN response to a field in VASP, 4 runs (97 to 98 atoms): 3,193 to 6,743 s each on 16 vCPUs (AMD EPYC).", "r²SCAN response to a field in VASP (again, by damped steps, as the Born charges had missed their sum rule), 3 runs (97 to 98 atoms): 7,053 to 7,201 s each on 16 vCPUs (AMD EPYC, Intel Xeon).", "r²SCAN+rVV10 force constants in VASP, 4 runs (97 to 98 atoms): 1,333 to 1,748 s each on 16 vCPUs (AMD EPYC).", "r²SCAN+rVV10 elastic constants in VASP, 6 runs (97 to 98 atoms): 2,208 to 4,363 s each on 16 vCPUs (AMD EPYC, Intel Xeon).", "HSE06 levels in VASP, 4 runs (97 to 98 atoms): 290 to 619 s each on 16 vCPUs (AMD EPYC, Intel Xeon).", "r²SCAN optical spectrum in VASP, 4 runs (97 to 98 atoms): 877 to 2,735 s each on 16 vCPUs (AMD EPYC, Intel Xeon).", "melt and quench on the learned potential PET-MAD-S 1.6 (with VASP's single points, to correct its pressure), 2 runs (97 atoms): 2,340 to 2,925 s each on 16 vCPUs (Intel Xeon)."]}